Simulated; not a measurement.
{"formula": "Ni2Ge", "space_group": "P6_3/mmc", "property": "vacancy", "of": {"defect": "Ge vacancy", "charge": 0}, "method": {"name": "r²SCAN supercell, relaxed in a fixed cell", "program": "dft", "known_error": "In 25 pure metals the vacancy's energy was 0.3 eV from the measured one on average and up to 1.1 eV off; no alloy or metallic compound was checked, and of magnetic compounds only two oxides, whose O vacancies were 0.3 and 0.9 eV too high."}, "notes": ["It is in a supercell of 72 atoms that repeats every 9.4 Å.", "In the compound the chemical potential of Ge is at most its element's, and wherever it is lower, the vacancy costs less by as much.", "The remaining notes are on the crystal's structure and ground state.", "A real form can lie above another if it is made at high pressure or temperature. DFT can also misrank two forms, as r²SCAN puts rutile above anatase, and hcp Co above bcc."], "caution": "Some of these results are doubtful; see the notes after them.", "structure": {"cell": {"a": 3.979, "c": 5.034}, "sites": [["Ni", "2a", 0, 0, 0], ["Ni", "2c", "1/3", "2/3", 0.25], ["Ge", "2d", "1/3", "2/3", 0.75]], "relaxed_in": "r²SCAN", "starting_structure": "a calculated one from the Materials Project"}, "values": {"formation_energy_with_its_atom_put_in_its_element_eV": 0.41, "the_same_with_no_atom_moved_eV": 2.12, "element_as": "Ge (space group Fd-3m)", "change_of_net_moment_muB": 0.0}, "ground_state": {"method": "r²SCAN", "program": "dft", "energy_above_hull_meV_per_atom": 33, "magnetic_order": "none"}, "notes_on_the_results": {"notes": ["Another defect let the crystal relax to a form that is 8 meV per atom lower, so the crystal may be unstable, though in a metal so small a gain may come from the sampling of k-points.", "Relaxing moves the nearest atoms: 11 Ni by between 1.31 Å inwards and 0.15 Å outwards. The distances that shorten by 0.4 Å or more, to under 3.6 Å, are 1 Ni–Ni from 5.03 to 2.41 Å, 6 Ni–Ni from 3.41 to 2.48 Å, 6 Ni–Ni from 4.42 to 3.49 Å and 6 Ge–Ge from 3.98 to 3.54 Å.", "A learned potential (PET-OMat) gave DFT its first guess. It also pushed the atoms around this vacancy to look for other minima, and the lowest that it reached in that way led DFT to the same energy as another starting structure. From the undistorted crystal, DFT reached the same energy.", "The remaining notes are on the crystal's structure and ground state.", "Another structure of this formula, one from the Materials Project in space group Pnma, lies 30 meV per atom below the crystal."]}, "run_times": {"this_property": ["The learned potential PET-OMat, relaxations of a supercell with a vacancy (71 atoms, 1 defect position): 35 s on 16 vCPUs (Intel Xeon).", "r²SCAN relaxation in a fixed cell, 4 runs (3×3×3 k-mesh): from 72 s (71 atoms, 5 steps) to 2.7 min (71 atoms, 11 steps) on 16 vCPUs (AMD EPYC), summing to 8.7 min.", "r²SCAN single point, 8 runs (71 atoms): from 49 s (3×3×3 k-mesh) to 3.5 min (196 k-points) on 16 vCPUs (AMD EPYC), summing to 18 min.", "r²SCAN single point, 2 runs (6 atoms): 6 s (324 k-points) and 18 s (2,352 k-points) on 4 vCPUs (AMD EPYC).", "Together these used 7.2 vCPU-hours.", "Its runs, timed or not, include those on the perfect crystal, but not any shared ones behind its element's energy."]}}